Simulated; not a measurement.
{"formula": "GeSi", "space_group": "F-43m", "property": "point defect", "of": {"defect": "P on Si's site"}, "method": {"name": "r²SCAN supercell at one k-point, searched from several starting structures in PBEsol, corrected for its size, and set against HSE06's band edges", "program": "VASP 6.6.1, with our DFT code for the band edges and the permittivity, and pydefect 0.10.1 for the correction", "known_error": "Twenty donors' levels were 0.15 eV from measured ones on average, but the seven deeper than 0.1 eV were 0.4 off and the worst 1.4; formation energies were 0.5 eV off for Schottky and Frenkel pairs, nearly all in halides, and a like calculation of neutral oxygen vacancies was 0.8 eV off."}, "notes": ["Charges from +1 to −1 were calculated, in a supercell of 54 atoms whose images lie 11.8 Å apart. There, at one mean-value k-point, away from Γ, VASP relaxed eleven defect structures with PBEsol, and then, with r²SCAN, the best at each charge that the defect held. A relaxation stops, often at its first step in the second functional, once it is predicted to gain under 4 meV more in the first or 8 meV in the second, and that gain is counted. One that runs out of steps may have up to 50 meV left. The size correction (after Kumagai and Oba) uses a static permittivity of 13.0.", "Only the nearest neighbours are listed, so longer bonds may be left out."], "caution": "Some of these results are doubtful; see the notes after them.", "values": {"host_band_gap_eV": 1.1, "stable_charges": [1, 0], "further_charges_may_be_stable": true, "transition_levels": [{"charges": "+1/0", "above_valence_band_eV": null, "below_conduction_band_eV": null}], "formation_energy_with_fermi_level_at_valence_band_top_eV": {"+1": 0.14, "0": null}, "formation_energy_with_fermi_level_in_mid_gap_eV": 0.69, "growth_for_these_energies": {"favours_the_defect": "most", "chemical_potentials_from_elements_at_0_K_eV": {"P": -0.36, "Si": 0.0}, "in_equilibrium_with": ["the phases into which the crystal would decompose, in its place", "elemental Si", "solid SiP from the Materials Project"]}}, "structure": {"cell": {"a": 5.545}, "sites": [["Ge", "4a", 0, 0, 0], ["Si", "4c", 0.25, 0.25, 0.25]], "relaxed_in": "r²SCAN", "starting_structure": "a calculated one from the Materials Project"}, "ground_state": {"method": "r²SCAN", "program": "our DFT code", "energy_above_hull_meV_per_atom": 13, "magnetic_order": "none"}, "notes_on_the_results": {"notes": ["Aligned by the mean electrostatic potential, HSE06's valence-band top lies 0.20 eV below r²SCAN's, and its conduction-band bottom 0.13 eV above r²SCAN's, whose gap is 0.78 eV with the supercell's settings. Unless it is said below, a deep level stays put while those edges move, so its depth changes by that edge's shift.", "The level (+1/0) isn't settled: at a charge of 0, the search for a trapped electron found only one that has at most a quarter of its orbital on any one atom, and whose depth this method can't give. It isn't known whether the defect can turn negative.", "At a charge of +1, it has 4 Ge at 2.42 Å, where Si had 4 Ge at 2.40 Å.", "These energies put the crystal 13 meV per atom above its competing phases of other formulas, which is within the functional's error, so it is taken as level with them, which narrows the chemical potentials' range or fixes them.", "These further numbers aren't settled. By r²SCAN's own states, at +1, 0 and −1, (+1/0) lies 0.06 eV inside the conduction band. A carrier in a wide orbital is counted from its band edge there, and moves with it from r²SCAN to HSE06. The energy of an electron in a wide orbital depends on the cell. At its one k-point, the perfect crystal's lowest empty level lies 0.43 eV above the conduction-band bottom. At a charge of 0 the search for a trapped electron found one that is bound by 0.08 eV, but only 18% of it lies on its leading atom. The distortion that traps the electron costs 0.12 eV, so that its light would peak at 0.91 eV.", "These numbers aren't settled, and are only for information. With the Fermi level at the valence-band top, the formation energy came out at 1.22 eV or less at a charge of 0. A bound isn't a run's energy, but that of the next charge with a weakly bound carrier added.", "With the Fermi level at the valence-band top, the formation energy is 2.83 eV at a charge of −1. By these runs that charge is never stable, and in a larger cell the defect may not keep it.", "Another form of this crystal is 5 meV per atom lower, so this one may be unstable to a distortion that this supercell can't hold.", "The remaining notes are on the crystal's structure and ground state.", "At its size, the gap in r²SCAN is typically 20 to 40% too narrow, by our tests, and can be under half the real one."]}, "run_times": {"this_property": ["Our DFT code, r²SCAN single point (2 atoms, 6×6×6 k-mesh): 2 s on 4 vCPUs (AMD EPYC 9R05).", "Our DFT code, HSE06 single point with band energies (2 atoms, 7×7×7 k-mesh, bands at 2 k-points): 6 s on 16 vCPUs (AMD EPYC).", "Our DFT code, r²SCAN single point with band energies (2 atoms, 432 k-points, bands at 4 k-points): 3 s on 4 vCPUs (Intel Xeon 6975P-C).", "Our DFT code, r²SCAN DFPT Γ-point phonons, permittivity and Born charges with their ground state (2 atoms, 7×7×7 k-mesh, 10×10×10 k-mesh for the density and further k-points of its own for the field's response): 12 s on 4 vCPUs (Intel Xeon 6975P-C).", "pydefect, finite-size charge corrections, 15 runs: 2 to 3 s each on 4 vCPUs, summing to 31 s.", "Its runs, timed or not, include those on the perfect crystal, and any on an element, but not those behind its hull of competing phases."]}}